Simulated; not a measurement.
{"formula": "Cu2ZnSnS4", "space_group": "I-4", "property": "relaxed structure and ground state", "method": {"name": "vdW-DF2", "program": "VASP 6.6.1", "in_general": "The crystal is relaxed with density functional theory in VASP, a plane-wave PAW code, using vdW-DF2, a nonlocal van der Waals functional, with spin. DFT starts from a learned potential's guess (PET-MAD or PET-OMat) where that lies near the starting structure, and from the starting structure too where the guess goes far. A few collinear magnetic orders are tried wherever a moment survives, and the relaxation keeps the starting symmetry unless such an order lowers it. All this is at 0 K, for perfectly ordered crystals, without zero-point energy, spin–orbit coupling or a Hubbard U. VASP gives the energies, forces and stresses, and our own optimiser moves the atoms and the cell, with the stress corrected for the finite cutoff."}, "structure": {"cell": {"a": 5.637, "c": 11.256}, "sites": [["Cu", "2a", 0, 0, 0], ["Cu", "2c", 0, 0.5, 0.25], ["Zn", "2b", 0, 0, 0.5], ["Sn", "2d", 0, 0.5, 0.75], ["S", "8g", 0.2419, 0.2628, 0.3793]], "relaxed_in": "vdW-DF2", "starting_structure": "a measured one from the Crystallography Open Database", "before_relaxation": {"space_group": "I-4", "cell": {"a": 5.434, "c": 10.85}, "sites": [["Cu", "2a", 0, 0, 0], ["Cu", "2c", 0, 0.5, 0.25], ["Zn", "2b", 0, 0, 0.5], ["Sn", "2d", 0, 0.5, 0.75], ["S", "8g", 0.2434, 0.2562, 0.3782]]}}, "values": {"volume_Å3_per_atom": 22.36, "density_g_per_cm3": 4.08, "formation_energy_eV_per_atom": -0.544, "band_gap_eV": 0.0, "magnetic_order": "none"}, "measured": ["Measured at 293 K: a = 5.434 Å and c = 10.850 Å (Choubrac et al., Inorganic Chemistry, 2012; COD 4328658). The relaxed volume is 11.6% larger. In the measured cell, the relaxed fractional coordinates put every atom within 0.04 Å of its measured place."], "notes_on_the_results": {"notes": ["Relaxed Cu₂ZnSnS₄: space group I-4, 8 atoms in the primitive cell, 22.36 Å³ per atom, 4.08 g/cm³", "Neighbours: Cu1 has 4 S at 2.40 Å [CuS₄ tetrahedron]. Cu2 has 4 S at 2.40 Å [CuS₄ tetrahedron, angles 105 to 112°]. Zn has 4 S at 2.43 Å [ZnS₄ tetrahedron]. Sn has 4 S at 2.54 Å [SnS₄ tetrahedron]. S has 2 Cu at 2.40 Å, 1 Zn at 2.43 Å and 1 Sn at 2.54 Å. The shortest Cu–Cu distance is 3.98 Å, Cu–Zn 3.98 Å, Cu–Sn 3.98 Å and Zn–Sn 3.98 Å.", "Formation energy: −0.544 eV per atom, from fcc Cu (space group Fm-3m), hcp Zn (space group P6_3/mmc), grey Sn (space group Fd-3m) and orthorhombic S₈ (space group Fddd).", "Magnetism: no moments. No lower state came from starting with parallel spins.", "Band gap (vdW-DF2): none, or under 0.05 eV, as the valence and conduction bands touch or nearly do. They are at most 0.01 eV apart, and the search goes no further. The density of states at the Fermi level, averaged over about 0.1 eV, is under 0.02 per eV per atom."]}, "run_times": {"this_calculation": ["VASP, vdW-DF2 single point, 4 runs (8 atoms): from 33 s (128 k-points, light settings) to 93 s (128 k-points, spin-polarised, light settings) on 16 vCPUs, summing to 4.0 min.", "The learned potential PET-OMat, finite-difference Hessian to precondition DFT's relaxation (8 atoms): 9 s on 4 vCPUs (Intel Xeon).", "VASP, vdW-DF2 relaxation (8 atoms, 128 k-points, 3 steps): 2.0 min on 16 vCPUs (AMD EPYC).", "VASP, vdW-DF2 single point with band energies (8 atoms, 245 k-points, bands at 470 k-points): 4.5 min on 16 vCPUs (AMD EPYC).", "Together these used 2.8 vCPU-hours."]}}